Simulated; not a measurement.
{"formula": "ZnSiP2", "space_group": "I-42d", "property": "self-trapping of a carrier as a small polaron", "of": {"carrier": "electron"}, "method": {"name": "r²SCAN supercell at one k-point, searched from several distortions in PBEsol, with the carrier's self-interaction avoided by taking its energy from an orbital of the distorted, neutral cell and its forces from a run with a twentieth of it", "program": "VASP 6.6.1, with our DFT code for the permittivities", "known_error": "In 34 cases in oxides and halides, of which only three were free holes, it agreed with measurement on whether a carrier traps itself."}, "notes": ["A starting distortion around a single atom was calculated for Zn and Si, and for no other element.", "The remaining notes are on the crystal's structure and ground state.", "The gap in r²SCAN is typically 20 to 30% too narrow, by our tests."], "values": {"trapping_energy_eV": 0.0}, "structure": {"cell": {"a": 5.378, "c": 10.466}, "sites": [["Zn", "4a", 0, 0, 0], ["Si", "4b", 0, 0, 0.5], ["P", "8d", 0.2668, 0.25, 0.125]], "relaxed_in": "r²SCAN", "starting_structure": "a calculated one from the Open Quantum Materials Database"}, "ground_state": {"method": "r²SCAN", "program": "our DFT code", "energy_above_hull_meV_per_atom": 0, "magnetic_order": "none"}, "notes_on_the_results": {"notes": ["The supercell has 48 atoms, and its images lie 10.0 Å apart. In that cell, at one mean-value k-point, away from Γ, VASP relaxed three starting distortions with PBEsol, in which none bound the electron, and then the likeliest of them with r²SCAN. In r²SCAN, at that k-point, the undistorted cell's lowest empty orbital is 46% on Zn, 29% on P and 25% on Si, counting only what lies within spheres about the atoms, which would miss much of it if it is s-like.", "No self-trapped electron was found. From the likeliest starting structure it spread too far to count as localised in both functionals, even when the forces that it exerts on the atoms were artificially increased. So the trapping energy is given as 0. A large polaron, wider than the cell, isn't ruled out."]}, "run_times": {"this_property": ["Our DFT code, r²SCAN single point (8 atoms, 75 k-points): 4 s on 4 vCPUs (AMD EPYC).", "Our DFT code, r²SCAN DFPT Γ-point phonons, permittivity and Born charges with their ground state (8 atoms, 5×5×5 k-mesh, further k-points of its own for the field's response): 18 s on 16 vCPUs (AMD EPYC)."]}}